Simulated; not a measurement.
{"formula": "Ca3SnSi2O9", "space_group": "P2_1/c", "property": "elastic stiffness", "method": {"name": "r²SCAN, from the stresses under strains of about 1% with the atoms relaxed, at 0 K", "program": "dft", "known_error": "In our tests of r²SCAN on semiconductors and insulators without moments, the bulk modulus was typically 6% from the measured one (167 crystals), and the shear modulus 4%, mostly too high (57)."}, "notes": ["The constants are the independent ones, in Voigt's notation, with x along a and y in the plane of a and b.", "The first three moduli are a polycrystal's, as Hill's means of Reuss's and Voigt's bounds, and they give the sound speeds and the Debye temperature. The hydrostatic bulk modulus is a single crystal's, in the limit of zero pressure. The minimum conductivity is Cahill's estimate of what vibrations alone would carry in the same solid fully disordered, at high temperature, and isn't the crystal's.", "An elastically stable crystal can still have unstable vibrations.", "The values leave out spin–orbit coupling.", "The remaining notes are on the crystal's structure and ground state.", "The gap in r²SCAN is typically 20 to 30% too narrow, by our tests."], "values": {"bulk_modulus_GPa": 119, "shear_modulus_GPa": 61.6, "young_modulus_GPa": 158, "poisson_ratio": 0.28, "elastically_stable": true, "elastic_constants_GPa": {"C11": 220, "C12": 81.9, "C13": 73.0, "C22": 190, "C23": 76.8, "C33": 198, "C44": 62.1, "C55": 61.6, "C66": 61.3, "C15": 14.9, "C25": -5.2, "C35": 1.1, "C46": -1.1}, "density_g_per_cm3": 3.79, "hydrostatic_bulk_modulus_GPa": 119, "bulk_modulus_bounds_GPa": [119, 119], "shear_modulus_bounds_GPa": [61.2, 62.1], "universal_anisotropy_index": 0.08, "bulk_over_shear_modulus": 1.93, "young_moduli_along_x_y_z_GPa": [171, 144, 159], "linear_compressibilities_along_x_y_z_per_TPa": [2.47, 2.99, 2.98], "longitudinal_sound_speed_km_per_s": 7.28, "transverse_sound_speed_km_per_s": 4.03, "mean_sound_speed_km_per_s": 4.49, "debye_temperature_K": 571, "minimum_lattice_thermal_conductivity_W_per_m_K": 1.6}, "structure": {"cell": {"a": 7.339, "b": 10.062, "c": 10.42, "beta": 91.22}, "sites": [["Ca", "4e", 0.1187, 0.1645, 0.0831], ["Ca", "4e", 0.3636, 0.08, 0.3899], ["Ca", "4e", 0.3722, 0.6944, 0.4035], ["Sn", "4e", 0.1193, 0.5591, 0.1174], ["Si", "4e", 0.1678, 0.6247, 0.685], ["Si", "4e", 0.4004, 0.137, 0.8043], ["O", "4e", 0.0846, 0.0025, 0.2596], ["O", "4e", 0.0899, 0.1168, 0.5093], ["O", "4e", 0.103, 0.7312, 0.2379], ["O", "4e", 0.1458, 0.6058, 0.5333], ["O", "4e", 0.3025, 0.5006, 0.2618], ["O", "4e", 0.3393, 0.6097, 0.0173], ["O", "4e", 0.3539, 0.2322, 0.2199], ["O", "4e", 0.3803, 0.169, 0.9542], ["O", "4e", 0.3836, 0.6078, 0.7316]], "relaxed_in": "r²SCAN", "starting_structure": "a calculated one from the Materials Project"}, "ground_state": {"method": "r²SCAN", "program": "dft", "energy_above_hull_meV_per_atom": 0, "magnetic_order": "none"}, "run_times": {"this_property": ["r²SCAN relaxation in a fixed cell for the elastic constants, 9 runs (60 atoms, 24 k-points): from 34 s (3 steps) to 56 s (6 steps) on 16 vCPUs (Intel Xeon), summing to 7.1 min."]}}